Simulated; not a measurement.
{"formula": "SrYbCd2Bi4", "space_group": "I4mm", "property": "plasma frequency and Fermi velocity", "method": {"name": "r²SCAN+rVV10", "program": "The DFT code and BoltzTraP2 26.3.1", "known_error": "In our tests on 28 metals, its plasma frequencies missed the measured ones by 13% in the median and were mostly too high, most of all in the magnets Fe and FeSn, at 1.7 and 2.6 times the measured."}, "notes": ["BoltzTraP2 interpolated the bands from 10353 irreducible k-points. The sums over the Fermi surface are at 300 K, without spin–orbit coupling. The plasma frequency is Drude's, unscreened. All electrons are taken to have one mean free path λ, which isn't calculated. Correlations that make electrons heavier are left out.", "r²SCAN+rVV10 puts ytterbium's filled 4f states too high, so the real crystal may be a semiconductor, with no Fermi surface.", "The remaining notes are on the crystal's structure and ground state.", "r²SCAN binds trivalent Yb too weakly, by about 0.6 eV for each Yb atom beyond its usual error, and divalent YbCl₂ by 0.4, in our tests against measurement."], "caution": "The crystal's structure or ground state is in some doubt; see the notes after the results.", "values": {"plasma_frequency_eV": 3.44, "rms_fermi_velocity_1e5_m_per_s": 5.78, "resistivity_times_mean_free_path_1e-16_ohm_m2": 31.0, "lowest_plasma_frequency_eV": 1.05, "highest_plasma_frequency_eV": 4.15, "resistivity_times_mean_free_path_along_best_axis_1e-16_ohm_m2": 23.1, "resistivity_times_mean_free_path_along_worst_axis_1e-16_ohm_m2": 97.9}, "structure": {"cell": {"a": 4.579, "c": 22.386}, "sites": [["Sr", "2a", 0, 0, 0], ["Yb", "2a", 0, 0, 0.228], ["Cd", "4b", 0, 0.5, 0.3587], ["Bi", "2a", 0, 0, 0.4481], ["Bi", "2a", 0, 0, 0.7677], ["Bi", "4b", 0, 0.5, 0.1195]], "relaxed_in": "r²SCAN+rVV10", "starting_structure": "a calculated one from the Open Quantum Materials Database"}, "ground_state": {"method": "r²SCAN+rVV10", "program": "dft", "energy_above_hull_meV_per_atom": 5, "magnetic_order": "none"}, "notes_on_the_results": {"notes": ["The plasma frequency is 4.15 eV in the ab plane and 1.05 along c, with a root mean square of 3.44. On their own k-mesh, these sums have 0.40 states per eV and atom at the Fermi level.", "The resistivity times λ is 23.1 × 10⁻¹⁶ Ω m² in the ab plane and 97.9 along c, with a harmonic mean of 31.0.", "The remaining notes are on the crystal's structure and ground state.", "r²SCAN puts ytterbium's filled 4f states too high, which often closes a gap. In that functional the crystal's electrons nearly fill whole bands, so the real one may well be a semiconductor.", "Spin–orbit coupling takes the ground state's density of states at the Fermi level from 0.32 to 0.57 per eV per atom. So large a change may come from a sharp peak, and is then unreliable."]}, "run_times": {"this_property": ["r²SCAN+rVV10 single point with band energies (8 atoms, 243 k-points, bands at 46 k-points): 35 s on 4 vCPUs (Intel Xeon).", "r²SCAN+rVV10 single point with band energies, 18 runs (8 atoms, 243 k-points): from 18 s (bands at 212 k-points) to 2.6 min (bands at 1,725 k-points) on 16 vCPUs, summing to 19 min.", "BoltzTraP2, band interpolation and Boltzmann transport, 5 runs (8 atoms, 10 bands): from 12 s (46 irreducible k-points) to 28 s (1,425 irreducible k-points) on 4 vCPUs (AMD EPYC), summing to 95 s.", "BoltzTraP2, band interpolation and Boltzmann transport, 2 runs (8 atoms, 10 bands): 78 s (3,675 irreducible k-points) and 8.6 min (10,353 irreducible k-points) on 32 vCPUs (AMD EPYC).", "Together these used 10 vCPU-hours."]}}